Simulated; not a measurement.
{"pair": "Ti–Co", "atomic_numbers": [22, 27], "series": ["Short-range repulsion between Ti and another atom", "Short-range repulsion between Co and another atom"], "about": "The energy of two neutral atoms as they're pushed together, over that of the separate atoms in the same method. It sets how an ion scatters and slows in plasma etching, sputtering and implantation. Each value is that of the lowest electronic state found with the nuclei at rest. A real collision can be too fast to stay in that state, and can eject electrons, and in a solid the neighbours change the last few eV.", "method": "All-electron calculations in PySCF, spin-unrestricted, with scalar relativity (spin-free X2C), Gaussian nuclei, density fitting and no spin–orbit coupling. The basis is Dyall's uncontracted all-electron triple-zeta one, to which we added even-tempered diffuse functions, and d and f functions in its gaps. It has no counterpoise correction. Of the functionals, r²SCAN is the main one, and only ωB97M-V has a term for dispersion.", "search": "At each distance r²SCAN searched the spins and the numbers of filled σ, π, δ and φ orbitals, in the like double-zeta basis, with real orbitals and the symmetry C2v. It moved one electron at a time, tried the neighbouring distances' configurations and orbitals, and tried opposite spins on the two atoms. The other methods ranked up to twelve of its configurations within 2 eV of its lowest, in that basis. Its own lowest few and each of theirs were then run in the triple-zeta basis, where each method gives its lowest. They all start from r²SCAN's orbitals, so they can miss a state that it puts higher or lacks, as where Hartree–Fock would part the two spins further, or slide into another of the same symmetry. No solution's stability was tested, so one may be a saddle point, and too high. For each free atom, up to eight within 2 eV were run in every method. A d-block atom was also run from every high-spin filling of its s and d orbitals, and of their hybrids. Under about 100 eV, Hartree–Fock then made a like search of its own for the pair, and gives the lower of its two results. MP2 and CCSD(T) weren't run on that search's states.", "correlated_methods": "CCSD(T) is unrestricted MP2 in the triple-zeta basis, plus the difference between CCSD(T) and MP2 in the double-zeta one, without its highest empty orbitals. For the pair it's the lowest over the configurations that are lowest in r²SCAN, ωB97M-V or MP2. A run with an amplitude over 0.6 has broken down, and isn't counted, for the pair or for an atom. CCSD(T) also needs the same Hartree–Fock determinant in both bases. So under 100 eV it isn't given where a jump in the difference between their MP2 correlation energies suggests otherwise, as at about 0.2% of points. MP2 and CCSD(T) correlate the outer 29 of the 49 electrons, and are given only at distances where a gap still lies between those and the rest. In MP2 tests of four heavy pairs that freeze shallow shells, that raised the repulsion by up to 4% at 20 to 110 eV, and by up to 16% at a few eV.", "formulas": "ZBL, Kr–C and Molière aren't calculations of this pair. They're the general screened Coulomb formulas that simulators of sputtering and implantation use, with the last two on Firsov's screening length, as in SDTrimSP's manual (Mutzke et al., report IPP 2019-02).", "numerical_checks": "A sample of 89 pairs was searched again, about twice as widely. Atoms with open d shells are the hardest to search, and there is one such atom in 39 of those pairs, and two in 14. Of the sample's 1845 distances, the second search was over 0.05 eV lower at 5 (at worst by 0.08 eV, for Mg–La at 2.2 Å, or 4% of its energy of 2.11 eV), and the first at 4 (at worst by 0.12 eV, for Br–Zr at 2 Å, or 7.1% of its energy of -1.67 eV). At 24 test geometries of 12 pairs, a much finer grid, exact integrals on the same density, and dropping fewer nearly dependent functions each moved r²SCAN's repulsion by at most 0.004 eV, and at most 0.7%.", "lab_check": "This sort of pair hasn't been checked against measurements, which we have only for pairs of noble gases. Pairs of noble gases missed our check against 26 curves of 14 pairs, which were fitted to the scattering of fast beams between 1954 and 1974, and mostly come from one review (Leonas, Sov. Phys. Usp. 15, 266 (1973)). At the middles of those curves, from 0.4 to 78 eV, r²SCAN's closest approach is off by a mean 5.4% (the mark was 5%, the signed mean is +3.7% and the worst 13%), CCSD(T)'s by 5.4% and the ZBL formula's by 9.7%. In its changes between pairs, of a mean 0.61 Å, r²SCAN is off by 21% (the mark was a third), with the right sign in 219 of the 222 over 0.1 Å.", "doubts": ["CCSD(T) puts the free Ti atom's configuration that is lowest in r²SCAN 0.9 eV over another. So the two methods' curves end in unlike atoms, and r²SCAN's last few eV are less sure, as are the formulas' errors against them.", "CCSD(T) puts the free Co atom's configuration that is lowest in r²SCAN 0.6 eV over another. So the two methods' curves end in unlike atoms, and r²SCAN's last few eV are less sure, as are the formulas' errors against them.", "Some of these results are doubtful; see the notes after them."], "free_atoms_in_r²SCAN": {"Ti": {"spin": 4, "highest_filled_level_eV": -2.77, "spin_in_other_methods": {"PBE0": 2, "ωB97M-V": 2, "Hartree–Fock": 2, "MP2": 2, "CCSD(T)": 2}}, "Co": {"spin": 3, "highest_filled_level_eV": -4.22}}, "energies_eV": [{"distance_Å": 0.2, "r²SCAN": 10989.5, "LDA": 10968.4, "PBE0": 10985.3, "ωB97M-V": 10991.1, "Hartree–Fock": 11000.0, "ZBL": 10791.6, "Kr–C": 10850.3, "Molière": 10519.5}, {"distance_Å": 0.25, "r²SCAN": 6704.8, "LDA": 6687.2, "PBE0": 6701.0, "ωB97M-V": 6705.4, "Hartree–Fock": 6711.7, "MP2": 6708.9, "CCSD(T)": 6709.4, "ZBL": 6675.0, "Kr–C": 6790.3, "Molière": 6713.3}, {"distance_Å": 0.3, "r²SCAN": 4290.3, "LDA": 4276.1, "PBE0": 4287.4, "ωB97M-V": 4291.1, "Hartree–Fock": 4294.5, "MP2": 4292.5, "CCSD(T)": 4292.9, "ZBL": 4368.5, "Kr–C": 4496.0, "Molière": 4574.0}, {"distance_Å": 0.35, "r²SCAN": 2886.6, "LDA": 2874.5, "PBE0": 2884.4, "ωB97M-V": 2887.6, "Hartree–Fock": 2890.4, "MP2": 2888.5, "CCSD(T)": 2888.9, "ZBL": 2981.2, "Kr–C": 3098.0, "Molière": 3262.6}, {"distance_Å": 0.4, "r²SCAN": 2036.4, "LDA": 2026.0, "PBE0": 2034.8, "ωB97M-V": 2037.7, "Hartree–Fock": 2041.0, "MP2": 2038.5, "CCSD(T)": 2039.0, "ZBL": 2102.2, "Kr–C": 2200.0, "Molière": 2405.0}, {"distance_Å": 0.45, "r²SCAN": 1484.4, "LDA": 1475.6, "PBE0": 1483.3, "ωB97M-V": 1485.9, "Hartree–Fock": 1489.9, "MP2": 1486.2, "CCSD(T)": 1487.2, "ZBL": 1521.9, "Kr–C": 1600.3, "Molière": 1815.8}, {"distance_Å": 0.5, "r²SCAN": 1064.6, "LDA": 1056.7, "PBE0": 1063.9, "ωB97M-V": 1066.0, "Hartree–Fock": 1070.6, "MP2": 1065.2, "CCSD(T)": 1067.0, "ZBL": 1126.0, "Kr–C": 1187.4, "Molière": 1395.8}, {"distance_Å": 0.6, "r²SCAN": 536.0, "LDA": 530.3, "PBE0": 535.4, "ωB97M-V": 537.2, "Hartree–Fock": 540.7, "MP2": 535.4, "CCSD(T)": 537.1, "ZBL": 648.8, "Kr–C": 685.9, "Molière": 856.6}, {"distance_Å": 0.7, "r²SCAN": 283.9, "LDA": 279.4, "PBE0": 283.7, "ωB97M-V": 285.2, "Hartree–Fock": 289.3, "MP2": 282.8, "CCSD(T)": 284.9, "ZBL": 393.8, "Kr–C": 416.7, "Molière": 544.2}, {"distance_Å": 0.8, "r²SCAN": 158.5, "LDA": 154.5, "PBE0": 158.6, "ωB97M-V": 159.8, "Hartree–Fock": 165.2, "MP2": 156.8, "CCSD(T)": 159.6, "ZBL": 248.4, "Kr–C": 263.1, "Molière": 353.9}, {"distance_Å": 0.9, "r²SCAN": 91.15, "LDA": 87.41, "PBE0": 91.55, "ωB97M-V": 92.67, "Hartree–Fock": 99.4, "MP2": 88.7, "CCSD(T)": 92.45, "ZBL": 161.4, "Kr–C": 171.1, "Molière": 234.0}, {"distance_Å": 1.0, "r²SCAN": 52.03, "LDA": 48.37, "PBE0": 52.69, "ωB97M-V": 53.69, "Hartree–Fock": 61.64, "MP2": 48.39, "CCSD(T)": 53.33, "ZBL": 107.4, "Kr–C": 113.9, "Molière": 156.8}, {"distance_Å": 1.1, "r²SCAN": 28.38, "LDA": 24.77, "PBE0": 29.3, "ωB97M-V": 30.21, "Hartree–Fock": 38.98, "MP2": 23.55, "CCSD(T)": 29.6, "ZBL": 72.99, "Kr–C": 77.2, "Molière": 106.1}, {"distance_Å": 1.2, "r²SCAN": 14.24, "LDA": 10.57, "PBE0": 15.38, "ωB97M-V": 16.22, "Hartree–Fock": 25.49, "MP2": 9.051, "CCSD(T)": 15.49, "ZBL": 50.47, "Kr–C": 53.07, "Molière": 72.41}, {"distance_Å": 1.3, "r²SCAN": 5.976, "LDA": 2.359, "PBE0": 7.258, "ωB97M-V": 8.106, "Hartree–Fock": 17.5, "MP2": 0.213, "CCSD(T)": 7.425, "ZBL": 35.46, "Kr–C": 36.88, "Molière": 49.77}, {"distance_Å": 1.4, "r²SCAN": 1.442, "LDA": -2.115, "PBE0": 2.771, "ωB97M-V": 3.649, "Hartree–Fock": 13.11, "MP2": -5.265, "CCSD(T)": 2.652, "ZBL": 25.28, "Kr–C": 25.87, "Molière": 34.41}, {"distance_Å": 1.5, "r²SCAN": -0.891, "LDA": -4.387, "PBE0": 0.478, "ωB97M-V": 1.347, "Hartree–Fock": 10.35, "MP2": -6.427, "CCSD(T)": 0.355, "ZBL": 18.26, "Kr–C": 18.27, "Molière": 23.91}, {"distance_Å": 1.6, "r²SCAN": -1.967, "LDA": -5.405, "PBE0": -0.566, "ωB97M-V": 0.298, "Hartree–Fock": 7.926, "MP2": -5.519, "CCSD(T)": -0.675, "ZBL": 13.36, "Kr–C": 12.99, "Molière": 16.69}], "closest_approach": {"about": "The turning point of a head-on collision with that energy in the centre-of-mass frame, by interpolating each method's energies.", "values": [{"energy_eV": 1, "distance_Å": {"r²SCAN": 1.414, "LDA": 1.324, "PBE0": 1.47, "ωB97M-V": 1.524, "MP2": 1.289, "CCSD(T)": 1.463, "ZBL": 2.58, "Kr–C": 2.388, "Molière": 2.415}, "formulas'_errors_in_%_of_r²SCAN's_distance": {"ZBL": 82.4, "Kr–C": 68.9, "Molière": 70.7}, "of_the_methods_but_Hartree–Fock": {"spread_in_%_of_r²SCAN's_distance": 16.6, "against_ZBL": "all stop the atoms closer together"}}, {"energy_eV": 3, "distance_Å": {"r²SCAN": 1.358, "LDA": 1.29, "PBE0": 1.393, "ωB97M-V": 1.422, "MP2": 1.263, "CCSD(T)": 1.39, "ZBL": 2.132, "Kr–C": 2.044, "Molière": 2.091}, "formulas'_errors_in_%_of_r²SCAN's_distance": {"ZBL": 57.0, "Kr–C": 50.5, "Molière": 54.0}, "of_the_methods_but_Hartree–Fock": {"spread_in_%_of_r²SCAN's_distance": 11.7, "against_ZBL": "all stop the atoms closer together"}}, {"energy_eV": 10, "distance_Å": {"r²SCAN": 1.244, "LDA": 1.205, "PBE0": 1.26, "ωB97M-V": 1.271, "Hartree–Fock": 1.514, "MP2": 1.192, "CCSD(T)": 1.262, "ZBL": 1.696, "Kr–C": 1.678, "Molière": 1.744}, "formulas'_errors_in_%_of_r²SCAN's_distance": {"ZBL": 36.3, "Kr–C": 34.8, "Molière": 40.2}, "of_the_methods_but_Hartree–Fock": {"spread_in_%_of_r²SCAN's_distance": 6.4, "against_ZBL": "all stop the atoms closer together"}}, {"energy_eV": 30, "distance_Å": {"r²SCAN": 1.091, "LDA": 1.073, "PBE0": 1.096, "ωB97M-V": 1.101, "Hartree–Fock": 1.16, "MP2": 1.069, "CCSD(T)": 1.098, "ZBL": 1.349, "Kr–C": 1.358, "Molière": 1.438}, "formulas'_errors_in_%_of_r²SCAN's_distance": {"ZBL": 23.6, "Kr–C": 24.4, "Molière": 31.7}, "of_the_methods_but_Hartree–Fock": {"spread_in_%_of_r²SCAN's_distance": 3.0, "against_ZBL": "all stop the atoms closer together"}}, {"energy_eV": 100, "distance_Å": {"r²SCAN": 0.883, "LDA": 0.876, "PBE0": 0.884, "ωB97M-V": 0.886, "Hartree–Fock": 0.899, "MP2": 0.879, "CCSD(T)": 0.886, "ZBL": 1.018, "Kr–C": 1.033, "Molière": 1.115}, "formulas'_errors_in_%_of_r²SCAN's_distance": {"ZBL": 15.3, "Kr–C": 17.0, "Molière": 26.3}, "of_the_methods_but_Hartree–Fock": {"spread_in_%_of_r²SCAN's_distance": 1.1, "against_ZBL": "all stop the atoms closer together"}}, {"energy_eV": 300, "distance_Å": {"r²SCAN": 0.691, "LDA": 0.688, "PBE0": 0.691, "ωB97M-V": 0.692, "Hartree–Fock": 0.694, "MP2": 0.69, "CCSD(T)": 0.692, "ZBL": 0.758, "Kr–C": 0.771, "Molière": 0.84}, "formulas'_errors_in_%_of_r²SCAN's_distance": {"ZBL": 9.7, "Kr–C": 11.5, "Molière": 21.5}, "of_the_methods_but_Hartree–Fock": {"spread_in_%_of_r²SCAN's_distance": 0.5, "against_ZBL": "all stop the atoms closer together"}}, {"energy_eV": 1000, "distance_Å": {"r²SCAN": 0.509, "LDA": 0.508, "PBE0": 0.509, "ωB97M-V": 0.509, "Hartree–Fock": 0.51, "MP2": 0.509, "CCSD(T)": 0.509, "ZBL": 0.521, "Kr–C": 0.53, "Molière": 0.567}, "formulas'_errors_in_%_of_r²SCAN's_distance": {"ZBL": 2.2, "Kr–C": 4.1, "Molière": 11.4}, "of_the_methods_but_Hartree–Fock": {"spread_in_%_of_r²SCAN's_distance": 0.3, "against_ZBL": "all stop the atoms closer together"}}, {"energy_eV": 3000, "distance_Å": {"r²SCAN": 0.3448, "LDA": 0.3443, "PBE0": 0.3447, "ωB97M-V": 0.3449, "Hartree–Fock": 0.345, "MP2": 0.3449, "CCSD(T)": 0.3449, "ZBL": 0.3491, "Kr–C": 0.3545, "Molière": 0.3633}, "formulas'_errors_in_%_of_r²SCAN's_distance": {"ZBL": 1.2, "Kr–C": 2.8, "Molière": 5.4}, "of_the_methods_but_Hartree–Fock": {"spread_in_%_of_r²SCAN's_distance": 0.2, "against_ZBL": "all stop the atoms closer together"}}]}, "momentum_transfer_cross_section": {"about": "The classical scattering integral of 1 − cos θ over the impact area, at that energy in the centre-of-mass frame, by our own quadrature. A calculated curve counts only where it's positive, so the pair's attraction is left out. The nuclear stopping is the energy that the moving atom loses to one at rest, integrated over the impact area, and so is that area times half its loss in a head-on collision. It's for the elements' mean masses, and leaves out electronic stopping.", "values": [{"energy_eV": 100, "area_Å²": {"r²SCAN": 2.84, "LDA": 2.8, "PBE0": 2.85, "ωB97M-V": 2.86, "MP2": 2.81, "CCSD(T)": 2.86, "ZBL": 3.88, "Kr–C": 3.99, "Molière": 4.59}, "formulas'_errors_in_%_of_r²SCAN's_area": {"ZBL": 36.4, "Kr–C": 40.3, "Molière": 61.4}, "nuclear_stopping": {"Ti on Co": {"energy_in_the_laboratory_eV": 181, "eV_Å²": {"r²SCAN": 255.0, "ZBL": 348.0}}, "Co on Ti": {"energy_in_the_laboratory_eV": 223, "eV_Å²": {"r²SCAN": 314.0, "ZBL": 428.0}}}}, {"energy_eV": 300, "area_Å²": {"r²SCAN": 1.79, "LDA": 1.78, "PBE0": 1.79, "ωB97M-V": 1.79, "MP2": 1.79, "CCSD(T)": 1.79, "ZBL": 2.22, "Kr–C": 2.3, "Molière": 2.72}, "formulas'_errors_in_%_of_r²SCAN's_area": {"ZBL": 24.2, "Kr–C": 28.4, "Molière": 51.9}, "nuclear_stopping": {"Ti on Co": {"energy_in_the_laboratory_eV": 544, "eV_Å²": {"r²SCAN": 481.0, "ZBL": 598.0}}, "Co on Ti": {"energy_in_the_laboratory_eV": 669, "eV_Å²": {"r²SCAN": 592.0, "ZBL": 736.0}}}}, {"energy_eV": 1000, "area_Å²": {"r²SCAN": 0.995, "LDA": 0.991, "PBE0": 0.993, "ωB97M-V": 0.995, "MP2": 0.996, "CCSD(T)": 0.995, "ZBL": 1.1, "Kr–C": 1.14, "Molière": 1.33}, "formulas'_errors_in_%_of_r²SCAN's_area": {"ZBL": 10.3, "Kr–C": 14.4, "Molière": 34.1}, "nuclear_stopping": {"Ti on Co": {"energy_in_the_laboratory_eV": 1812, "eV_Å²": {"r²SCAN": 891.0, "ZBL": 983.0}}, "Co on Ti": {"energy_in_the_laboratory_eV": 2231, "eV_Å²": {"r²SCAN": 1100.0, "ZBL": 1210.0}}}}, {"energy_eV": 3000, "area_Å²": {"r²SCAN": 0.509, "LDA": 0.507, "PBE0": 0.508, "ωB97M-V": 0.509, "MP2": 0.509, "CCSD(T)": 0.509, "ZBL": 0.52, "Kr–C": 0.538, "Molière": 0.593}, "formulas'_errors_in_%_of_r²SCAN's_area": {"ZBL": 2.2, "Kr–C": 5.9, "Molière": 16.6}, "nuclear_stopping": {"Ti on Co": {"energy_in_the_laboratory_eV": 5437, "eV_Å²": {"r²SCAN": 1370.0, "ZBL": 1400.0}}, "Co on Ti": {"energy_in_the_laboratory_eV": 6694, "eV_Å²": {"r²SCAN": 1680.0, "ZBL": 1720.0}}}}]}, "electronic_states": {"about": "In r²SCAN. The screening is the energy as a share of the bare nuclei's repulsion. The spin is the excess of electrons with one spin over those with the other, or 2S. Where S² is well over S(S + 1), the determinant mixes several spin states, and its spin needn't be the true ground state's. Other methods' spins are given where their lowest configuration's differs. A dipole is positive if the second atom's end is. The next configuration's energy is over the lowest's, and is given only where one that was run lies within 1 eV. It has to differ in its numbers of σ, π, δ or φ electrons, or of doubly filled orbitals.", "values": [{"distance_Å": 0.2, "screening": 0.257, "electrons": "21 σ, 22 π, 6 δ", "spin": 5, "S²": 8.77, "highest_filled_level_eV": -4.56, "dipole_D": 1.59, "starts_tried": 16}, {"distance_Å": 0.25, "screening": 0.196, "electrons": "21 σ, 24 π, 4 δ", "spin": 1, "S²": 0.75, "highest_filled_level_eV": -4.76, "dipole_D": 1.49, "starts_tried": 9}, {"distance_Å": 0.3, "screening": 0.15, "electrons": "21 σ, 24 π, 4 δ", "spin": 1, "S²": 0.76, "highest_filled_level_eV": -5.16, "dipole_D": 0.92, "starts_tried": 8}, {"distance_Å": 0.35, "screening": 0.118, "electrons": "21 σ, 24 π, 4 δ", "spin": 1, "S²": 0.76, "highest_filled_level_eV": -5.63, "dipole_D": 0.53, "starts_tried": 9}, {"distance_Å": 0.4, "screening": 0.0952, "electrons": "21 σ, 24 π, 4 δ", "spin": 1, "S²": 0.76, "highest_filled_level_eV": -5.68, "dipole_D": -0.75, "next_configuration_eV": 0.67, "starts_tried": 13}, {"distance_Å": 0.45, "screening": 0.0781, "electrons": "23 σ, 22 π, 4 δ", "spin": 3, "S²": 3.75, "highest_filled_level_eV": -4.54, "dipole_D": -1.62, "spin_in_other_methods": {"ωB97M-V": 1}, "next_configuration_eV": 0.19, "starts_tried": 16}, {"distance_Å": 0.5, "screening": 0.0622, "electrons": "24 σ, 21 π, 4 δ", "spin": 1, "S²": 0.77, "highest_filled_level_eV": -4.3, "dipole_D": 0.58, "spin_in_other_methods": {"Hartree–Fock": 3}, "next_configuration_eV": 0.02, "starts_tried": 14}, {"distance_Å": 0.6, "screening": 0.0376, "electrons": "24 σ, 21 π, 4 δ", "spin": 1, "S²": 0.76, "highest_filled_level_eV": -3.01, "dipole_D": -1.26, "starts_tried": 11}, {"distance_Å": 0.7, "screening": 0.0232, "electrons": "24 σ, 21 π, 4 δ", "spin": 1, "S²": 0.76, "highest_filled_level_eV": -2.88, "dipole_D": -2.51, "next_configuration_eV": 0.67, "starts_tried": 12}, {"distance_Å": 0.8, "screening": 0.0148, "electrons": "24 σ, 21 π, 4 δ", "spin": 1, "S²": 0.77, "highest_filled_level_eV": -2.98, "dipole_D": -3.04, "next_configuration_eV": 0.57, "starts_tried": 13}, {"distance_Å": 0.9, "screening": 0.00959, "electrons": "24 σ, 21 π, 4 δ", "spin": 1, "S²": 0.77, "highest_filled_level_eV": -3.11, "dipole_D": -3.26, "next_configuration_eV": 0.5, "starts_tried": 14}, {"distance_Å": 1.0, "screening": 0.00608, "electrons": "24 σ, 21 π, 4 δ", "spin": 1, "S²": 0.77, "highest_filled_level_eV": -3.19, "dipole_D": -3.24, "next_configuration_eV": 0.38, "starts_tried": 19}, {"distance_Å": 1.1, "screening": 0.00365, "electrons": "24 σ, 21 π, 4 δ", "spin": 1, "S²": 0.77, "highest_filled_level_eV": -3.2, "dipole_D": -3.07, "next_configuration_eV": 0.18, "starts_tried": 19}, {"distance_Å": 1.2, "screening": 0.002, "electrons": "25 σ, 20 π, 4 δ", "spin": 1, "S²": 0.76, "highest_filled_level_eV": -3.05, "dipole_D": -1.44, "next_configuration_eV": 0.07, "starts_tried": 40}, {"distance_Å": 1.3, "screening": 0.000908, "electrons": "25 σ, 20 π, 4 δ", "spin": 1, "S²": 0.76, "highest_filled_level_eV": -3.01, "dipole_D": -1.71, "next_configuration_eV": 0.19, "starts_tried": 37}, {"distance_Å": 1.4, "screening": 0.000236, "electrons": "24 σ, 20 π, 5 δ", "spin": 1, "S²": 0.76, "highest_filled_level_eV": -2.99, "dipole_D": -1.84, "next_configuration_eV": 0.27, "starts_tried": 44}, {"distance_Å": 1.5, "screening": -0.000156, "electrons": "24 σ, 20 π, 5 δ", "spin": 1, "S²": 0.77, "highest_filled_level_eV": -2.96, "dipole_D": -1.94, "next_configuration_eV": 0.31, "starts_tried": 45}, {"distance_Å": 1.6, "screening": -0.000368, "electrons": "24 σ, 20 π, 5 δ", "spin": 1, "S²": 0.78, "highest_filled_level_eV": -2.95, "dipole_D": -2.0, "next_configuration_eV": 0.34, "starts_tried": 46}]}, "convergence_with_the_basis": [{"distance_Å": 0.35, "r²SCAN_eV": {"double_zeta": 2933.6, "triple_zeta": 2886.6, "quadruple_zeta": 2884.7}, "triple_over_quadruple_in_%": 0.1}, {"distance_Å": 0.7, "r²SCAN_eV": {"double_zeta": 291.4, "triple_zeta": 283.9, "quadruple_zeta": 283.4}, "triple_over_quadruple_in_%": 0.2}, {"distance_Å": 1.1, "r²SCAN_eV": {"double_zeta": 29.43, "triple_zeta": 28.38, "quadruple_zeta": 28.29}, "triple_over_quadruple_in_%": 0.3}, {"distance_Å": 1.4, "r²SCAN_eV": {"double_zeta": 1.518, "triple_zeta": 1.442, "quadruple_zeta": 1.454}, "triple_over_quadruple_in_%": -0.8}], "against_VASP": {"about": "How close VASP's PAW files can come. These are other runs than those above: r²SCAN without spin and with Fermi smearing of 0.3 eV, for the pair and its atoms, so that both codes treat spin and occupations alike. The values are free energies. VASP had its PBE-made files, a cubic box of 11 Å and the stated cutoff. Its error is against PySCF with all electrons, and includes those of its frozen cores, its overlapping spheres, its cutoff and its box, and that of PySCF's basis. The box's reached 3.5% in tests with Cs, at 3 eV. VASP's error is given as a percentage only where the all-electron repulsion is over 3 eV. A null is a run that didn't converge or finish, as VASP's may not where its spheres overlap far.", "values": [{"distance_Å": 0.8, "all_electrons_eV": 155.6, "VASP_eV": {"Ti and Co at 400 eV": 79.03, "Ti_pv and Co_pv at 400 eV": 253.6, "Ti_sv_GW and Co_sv_GW at 900 eV": 248.8}, "error_in_%": {"Ti and Co at 400 eV": -49.2, "Ti_pv and Co_pv at 400 eV": 63.0, "Ti_sv_GW and Co_sv_GW at 900 eV": 59.9}}, {"distance_Å": 0.9, "all_electrons_eV": 88.26, "VASP_eV": {"Ti and Co at 400 eV": 47.76, "Ti_pv and Co_pv at 400 eV": 146.1, "Ti_sv_GW and Co_sv_GW at 900 eV": 131.3}, "error_in_%": {"Ti and Co at 400 eV": -45.9, "Ti_pv and Co_pv at 400 eV": 65.5, "Ti_sv_GW and Co_sv_GW at 900 eV": 48.7}}, {"distance_Å": 1.0, "all_electrons_eV": 49.09, "VASP_eV": {"Ti and Co at 400 eV": 26.81, "Ti_pv and Co_pv at 400 eV": 79.94, "Ti_sv_GW and Co_sv_GW at 900 eV": 66.59}, "error_in_%": {"Ti and Co at 400 eV": -45.4, "Ti_pv and Co_pv at 400 eV": 62.9, "Ti_sv_GW and Co_sv_GW at 900 eV": 35.7}}, {"distance_Å": 1.1, "all_electrons_eV": 25.33, "VASP_eV": {"Ti and Co at 400 eV": 14.21, "Ti_pv and Co_pv at 400 eV": 41.33, "Ti_sv_GW and Co_sv_GW at 900 eV": 32.03}, "error_in_%": {"Ti and Co at 400 eV": -43.9, "Ti_pv and Co_pv at 400 eV": 63.1, "Ti_sv_GW and Co_sv_GW at 900 eV": 26.4}}, {"distance_Å": 1.2, "all_electrons_eV": 11.11, "VASP_eV": {"Ti and Co at 400 eV": 7.073, "Ti_pv and Co_pv at 400 eV": 20.17, "Ti_sv_GW and Co_sv_GW at 900 eV": 13.58}, "error_in_%": {"Ti and Co at 400 eV": -36.3, "Ti_pv and Co_pv at 400 eV": 81.6, "Ti_sv_GW and Co_sv_GW at 900 eV": 22.3}}, {"distance_Å": 1.3, "all_electrons_eV": 2.929, "VASP_eV": {"Ti and Co at 400 eV": 2.707, "Ti_pv and Co_pv at 400 eV": 8.707, "Ti_sv_GW and Co_sv_GW at 900 eV": 3.782}}, {"distance_Å": 1.4, "all_electrons_eV": -1.54, "VASP_eV": {"Ti and Co at 400 eV": -0.379, "Ti_pv and Co_pv at 400 eV": 2.331, "Ti_sv_GW and Co_sv_GW at 900 eV": -1.258}}, {"distance_Å": 1.5, "all_electrons_eV": -3.825, "VASP_eV": {"Ti and Co at 400 eV": -2.579, "Ti_pv and Co_pv at 400 eV": -1.271, "Ti_sv_GW and Co_sv_GW at 900 eV": -3.711}}, {"distance_Å": 1.6, "all_electrons_eV": -4.864, "VASP_eV": {"Ti and Co at 400 eV": -4.026, "Ti_pv and Co_pv at 400 eV": -3.265, "Ti_sv_GW and Co_sv_GW at 900 eV": -4.793}}, {"distance_Å": 1.8, "all_electrons_eV": -5.172, "VASP_eV": {"Ti and Co at 400 eV": -4.98, "Ti_pv and Co_pv at 400 eV": -4.66, "Ti_sv_GW and Co_sv_GW at 900 eV": -5.124}}, {"distance_Å": 2.0, "all_electrons_eV": -4.595, "VASP_eV": {"Ti and Co at 400 eV": -4.585, "Ti_pv and Co_pv at 400 eV": -4.438, "Ti_sv_GW and Co_sv_GW at 900 eV": -4.561}}, {"distance_Å": 2.2, "all_electrons_eV": -3.846, "VASP_eV": {"Ti and Co at 400 eV": -3.854, "Ti_pv and Co_pv at 400 eV": -3.779, "Ti_sv_GW and Co_sv_GW at 900 eV": -3.82}}]}, "notes_on_the_results": {"doubts": ["At 1.2, 1.3, 1.5, 1.6 Å a coupled-cluster amplitude is over 0.25, so one determinant describes the pair poorly, and MP2 and CCSD(T) are less sure there.", "At 1.1, 1.2, 1.3, 1.4, 1.5, 1.6 Å MP2 is over 1.5 eV and over 10% from CCSD(T), so its second order isn't enough there."]}, "run_times": ["a free atom's levels in PySCF, in r²SCAN and then Hartree–Fock, to choose its frozen core, 2 runs (1 atoms): 5 to 7 s each on 16 vCPUs (AMD EPYC).", "all-electron runs of a free atom in PySCF: a search of its configurations in r²SCAN, and then LDA, PBE0, ωB97M-V, Hartree–Fock, MP2 and CCSD(T), 2 runs (1 atoms): 135 to 148 s each on 16 vCPUs (AMD EPYC).", "all-electron runs of the pair at each distance in PySCF: a search of its configurations in r²SCAN, and then LDA, PBE0, ωB97M-V, Hartree–Fock, MP2 and CCSD(T) (2 atoms): 8,257 s on 32 vCPUs (AMD EPYC).", "a search of the pair's configurations, in all-electron Hartree–Fock in PySCF (2 atoms): 1,174 s on 16 vCPUs (AMD EPYC).", "all-electron runs of a free atom in PySCF, from each high-spin filling of its s and d orbitals: r²SCAN, LDA, PBE0, ωB97M-V, Hartree–Fock, MP2 and CCSD(T), 2 runs (1 atoms): 83 to 153 s each on 16 vCPUs (Intel Xeon).", "a wider search of the pair's configurations, in all-electron r²SCAN in PySCF (2 atoms): 1,197 s on 32 vCPUs (AMD EPYC).", "all-electron r²SCAN single points without spin in PySCF, of the pair and its atoms (2 atoms): 157 s on 16 vCPUs (Intel Xeon)."]}